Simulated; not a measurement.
{"formula": "Ti3GaC", "space_group": "Cmcm", "property": "surface energy and work function", "of": {"face": "(0 0 1)", "terminations": ["TiGa, with Ti at 1.76 Å beneath it as cut", "Ti, with C at 0.34 Å beneath it as cut"]}, "method": {"name": "r²SCAN on a slab", "program": "dft", "known_error": "In our r²SCAN tests, work functions were 0.2 eV too low on average and up to 0.7 (37 faces of 16 crystals), and five elements' mean surface energies within 21% of measurement; compounds' are untested."}, "notes": ["The surface stress is rough: in our test on one face of a metal, it went from 0.8 to 1.9 N/m with the mesh and the thickness.", "The cut breaks 23.9 Ti–Ti (2.95 to 3.05 Å), 17.9 Ti–Ga (2.70 to 2.76 Å) and 6.0 Ti–C (2.14 Å) bonds per nm², for the two new faces together.", "The slab's two sides differ, so its energy and stress are their means, and any pair of numbers is in the order of the terminations.", "The slab is bare and stoichiometric. A learned potential (PET-OMat) chose its cut and starting positions, from which r²SCAN relaxed it, with its middle held. A reconstruction may have been missed, and no other thickness was tried."], "values": {"mean_surface_energy_J_per_m2": 2.28, "work_function_eV": [4.12, 3.77], "mean_tensile_surface_stress_averaged_over_directions_N_per_m": 2.5, "outer_atoms_move_out_from_slab_middle_A": [{"Ti": -0.13, "Ga": 0.09}, {"Ti": -0.06}]}, "structure": {"cell": {"a": 3.132, "b": 10.676, "c": 8.406}, "sites": [["Ti", "4c", 0, 0.0394, 0.25], ["Ti", "8f", 0, 0.3723, 0.0406], ["Ga", "4c", 0, 0.7489, 0.25], ["C", "4a", 0, 0, 0]], "relaxed_in": "r²SCAN", "starting_structure": "a calculated one from the Open Quantum Materials Database", "slab": {"atoms": 20, "thickness_A": 16.8, "surface_cell": {"a": 3.13, "b": 5.56, "gamma": 73.7}}}, "ground_state": {"method": "r²SCAN", "program": "dft", "energy_above_hull_meV_per_atom": 0, "magnetic_order": "none"}, "run_times": {"this_property": ["The learned potential PET-OMat, first guess at the structure, which DFT may not use (10 atoms): 7 s on 4 vCPUs (Intel Xeon).", "The learned potential PET-OMat, screening and relaxations of candidate slabs, 3 runs (at most 112 atoms): from 44 s (1 face) to 5.5 min (14 faces) on 16 vCPUs (AMD EPYC), summing to 7.7 min.", "r²SCAN relaxation in a fixed cell, 2 runs (cell with vacuum): 58 s (20 atoms, 84 k-points, 5 steps) and 88 s (30 atoms, 60 k-points, 6 steps) on 16 vCPUs (Intel Xeon).", "r²SCAN relaxation in a fixed cell (30 atoms, 60 k-points, cell with vacuum, 5 steps): 4 s on one H100 GPU.", "r²SCAN relaxation in a fixed cell (30 atoms, 48 k-points, cell with vacuum, 5 steps): 2.9 min on 4 vCPUs (AMD EPYC 9R45).", "r²SCAN single point, 3 runs: from 32 s (10 atoms, 1,638 k-points) to 5.2 min (30 atoms, 126 k-points, cell with vacuum) on 4 vCPUs, summing to 10 min.", "r²SCAN single point, 4 runs: from 13 s (10 atoms, 1,440 k-points) to 93 s (30 atoms, 108 k-points, cell with vacuum) on 16 vCPUs (AMD EPYC), summing to 2.8 min.", "r²SCAN relaxation in a fixed cell (30 atoms, 48 k-points, cell with vacuum, 6 steps): 83 s on 16 vCPUs (AMD EPYC).", "r²SCAN single point (30 atoms, 108 k-points, cell with vacuum): 93 s on 16 vCPUs (AMD EPYC).", "Together these used 5.1 vCPU-hours and 4 s of an H100.", "These runs were for 5 cuts of its faces together."]}}